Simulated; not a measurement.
{"formula": "Ba2PrRuO6", "space_group": "C2/m", "property": "Mössbauer parameters", "of": {"nucleus": "99Ru"}, "method": {"name": "r²SCAN", "program": "our DFT code", "known_error": "In our tests its isomer shifts missed 11 measured ones by 0.06 mm/s on average, of a range of 1.9."}, "notes": ["The parameters are for atoms at rest. Velocities are for the γ ray of 89.4 keV. The coupling is eQVzz, for the excited level's tabulated quadrupole moment Q of +231 mb (Stone, IAEA, INDC(NDS)-0833, 2021).", "The hyperfine field rests on the calculated magnetic order, leaves out its orbital and dipolar parts, which can be as large, and isn't given as a value. In our tests on two oxides, with parallel spins, it was 0.9 and 2.9 times the measured one.", "The isomer shift is against Ru metal, from the density at the nucleus by a straight line that is fitted to the measured shifts of 11 sites. Four of those are complex ions, which we calculated in salts of our own choice. We haven't compared this nucleus's calculated couplings with measured ones. Any hyperfine field from the 4f moments of Pr is left out.", "The gradients are those of the magnetic state, whose order, uneven filling of the orbitals or slight distortion can give a site a gradient or an asymmetry that the structure's symmetry forbids.", "The gradient at Ru depends on how its open d shell is filled, which spin–orbit coupling, left out here, can change. In our tests on four salts of Fe with nearly degenerate d orbitals, the splittings were mostly 1.6 to 3 times too large.", "The remaining notes are on the crystal's structure and ground state.", "Pr is calculated as trivalent, with its 4f electrons held in the core, so their moment and levels are left out. Its PAW file is pslibrary's, regenerated with an added f projector that was set by agreement with VASP.", "Pr's filled 4f level can really lie above the anions' bands, and narrow the gap greatly.", "r²SCAN can choose the wrong magnetic order, or give one to a crystal that really has none."], "caution": "The crystal's structure or ground state is in some doubt; see the notes after the results.", "structure": {"cell": {"a": 10.431, "b": 6.018, "c": 6.075, "beta": 125.27}, "sites": [["Ba", "4i", 0.2482, 0, 0.7453], ["Pr", "2a", 0, 0, 0], ["Ru", "2d", 0, 0.5, 0.5], ["O", "4i", 0.2731, 0, 0.2229], ["O", "8j", 0.0266, 0.2706, 0.3007]], "relaxed_in": "r²SCAN", "starting_structure": "a calculated one from the Materials Project"}, "values": {"sites": {"Ru": {"isomer_shift_mm_per_s": 0.09, "quadrupole_coupling_mm_per_s": 0.02, "Vzz_1e21_V_per_m2": 0.32, "asymmetry": 0.15, "Vzz_axis": "along b", "contact_hyperfine_field_T": null}}}, "ground_state": {"method": "r²SCAN", "program": "our DFT code", "energy_above_hull_meV_per_atom": 0, "magnetic_order_without_4f_moments": "antiferromagnetic"}, "notes_on_the_results": {"notes": ["At Ru the calculation gives a contact hyperfine field of size 50.1 T.", "By Löwdin's projections, Ru's d orbitals hold 5.92 electrons, and dxy + dx²−y² − (dxz + dyz)/2 − dz² is 0.00, with z along the axis of Vzz. These counts move charge from anions to cations, so they compare only between sites with like neighbours, and to about 0.03 electron. A positive imbalance makes Vzz more positive, but uneven p orbitals, which aren't counted, often outweigh it.", "The remaining notes are on the crystal's structure and ground state.", "Without a U, the gap in r²SCAN of a compound with moments on an open d shell can be several times too narrow.", "The ground state leaves out spin–orbit coupling, which is strong on Ru, and can change or remove the moments, and with them the order and any gap."]}, "run_times": {"this_property": ["Our DFT code, r²SCAN single point with electric field gradients (20 atoms, 108 k-points, spin-polarised): 35 s on 16 vCPUs (AMD EPYC).", "Our DFT code, r²SCAN single point (20 atoms, 108 k-points, spin-polarised): 31 s on 16 vCPUs (AMD EPYC).", "Together these used 18 vCPU-minutes."]}}